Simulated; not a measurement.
{"formula": "Sr5P3", "space_group": "C2/m", "property": "magnetic ground state among collinear orders", "method": {"name": "r²SCAN+rVV10", "program": "dft", "known_error": "On insulators without a U in our tests, it told rightly whether a magnet has a net moment or is an antiferromagnet in 124 of 135, missed measured ordered moments by 0.4 μB on average, and gave an order to 9 of 22 that really have none. Its competing phases and elements may have used any of our builds. Put on one zero, their energies agreed within 0.13 meV per atom in nine of ten, but about one magnetic run in fifty ended in another state."}, "notes": ["The moments are spins alone, and a site's is that within a sphere whose radius is about 0.4 of its atom's shortest bond.", "A label such as Sr1 counts that element's sites, in the structure's order."], "caution": "Some of these results are doubtful; see the notes after them.", "values": {"magnetic_order": "antiferromagnetic", "kind_of_order_is_decided_in_this_method": true, "net_moment_μB_per_formula_unit": 0.0, "site_moments_μB": {"Sr1": [0.04, -0.04], "Sr2": [0.01, -0.01, 0.0], "Sr3": [0.03, -0.03], "P2": [0.02, -0.02], "P3": [0.02, -0.02]}, "list_of_orders": [{"order": "the ground state's order (spins opposed in none of the Sr3–Sr3 pairs at 3.81 Å, all of the Sr1–Sr1 pairs at 4.01 Å, all of the Sr3–Sr3 pairs at 4.43 Å and half at 4.94 Å)", "energy_meV_per_magnetic_atom": -6.0}, {"order": "spins opposed in all of the Sr3–Sr3 pairs at 3.81 Å, all at 4.43 Å and all at 4.94 Å", "energy_meV_per_magnetic_atom": -5.5}, {"order": "spins opposed in all of the Sr3–Sr3 pairs at 3.81 Å, none of the Sr1–Sr1 pairs at 4.01 Å, all of the Sr3–Sr3 pairs at 4.43 Å and none at 4.94 Å", "energy_meV_per_magnetic_atom": -4.4}, {"order": "parallel spins", "energy_meV_per_magnetic_atom": 0}]}, "structure": {"cell": {"a": 7.425, "b": 16.295, "c": 8.342, "beta": 104.43}, "sites": [["Sr", "4i", 0.2227, 0, 0.4744], ["Sr", "8j", 0.1929, 0.3078, 0.7115], ["Sr", "8j", 0.2408, 0.1081, 0.8912], ["P", "4g", 0, 0.2467, 0], ["P", "4h", 0, 0.1611, 0.5], ["P", "4i", 0.4508, 0, 0.2242]], "relaxed_in": "r²SCAN+rVV10", "starting_structure": "a calculated one from the Alexandria database"}, "ground_state": {"method": "r²SCAN+rVV10", "program": "dft", "energy_above_hull_meV_per_atom": 90}, "notes_on_the_results": {"notes": ["By their coarse meshes of k-points, the list's energies can be several meV off.", "The crystal lies 90 meV per atom above another structure of this formula, one built by analogy with a form of Sr₅As₃, in space group P6_3/mcm.", "Spins are parallel out to 3.87 Å, and opposed in all of the Sr1–Sr1 pairs at 4.03 Å and in none of the Sr1–Sr3 pairs at 4.36 Å. Each spin is spread over several atoms or lies between them. The spin density's absolute value adds up to 0.76 μB per formula unit, and the moments within atomic spheres, without their signs, to 0.15. The state that counts as parallel spins has a net moment of 0.97 μB per formula unit.", "This is the lowest state found from 20 collinear starts. The list's distances and energies, per magnetic atom, are from rougher runs with fewer k-points, on the structure relaxed from parallel spins. With the two compared states relaxed and with the full k-points, this state lies 8.6 meV per magnetic atom below parallel spins. Most of the moment lies outside the spheres of the atoms that count as magnetic, so these energies aren't couplings between those atoms' spins. The list leaves out the starts that lost their opposed spins, or that were compared only on other k-points, and some higher states. The atoms that count as magnetic here are 3/5 of the Sr.", "In its magnetic order, a distortion shifts atoms by up to 0.01 Å, which is averaged out in the structure that is given."]}}